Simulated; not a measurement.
{"step": "Si–H + HCl → Si–Cl + H₂", "site": "a dangling bond on Si, backed by three Si (a centre of the Pb family)", "place": "0.9 Å into the Si from interface 1, Si(001) under SiO₂", "stack": "SiO₂ on Si(001) (model 3)", "series": ["a molecule that takes the H off one passivated site (at H106, a dangling bond on Si, backed by three Si (a centre of the Pb family)) in a stack of SiO₂ on Si(001) (model 3), by the molecule", "the step X–H + HCl → X–Cl + H₂ (X is the site's own atom), at the dangling bonds in a stack of SiO₂ on Si(001) (model 3)", "X–H + HCl → X–Cl + H₂ (X is the site's own atom), at the dangling bond that H106 leaves in a stack of SiO₂ on Si(001) (model 3), and in stacks of the same bonding, by the channel's share of Ge"], "model": "The clean cell has 208 atoms and is 10.9 × 10.9 Å in the plane. It repeats 18 Å of Si and 12 Å of amorphous SiO₂, with no vacuum. In the plane the Si has r²SCAN's lattice constant (a = 5.444 Å). The film is one small, fully bonded network of about 2.2 g/cm³, which stands in for the glass. The channel's atoms with one, two and three bonds to O number 2, 5 and 2 at interface 1, and 2, 5 and 0 at interface 2. The cell is one of 48 networks that were annealed by switching bonds under a model of springs, with six H atoms on chosen sorts of site. The learned potential PET-MAD relaxed the lowest, and r²SCAN chose among eight for a low energy, a clean gap, a small field in the channel and a usual density. The cell was aged until 47 anneals and pushes with PET-MAD proposed nothing that r²SCAN put 0.01 eV lower. r²SCAN then relaxed its atoms and its period. A real interface has many local structures, and this is only one. The disorder of so small a cell leaves a built-in field of about 0.5 V/nm in the film, in HSE06, which shifts its levels with depth.", "method": "Plane-wave PAW DFT in our DFT code, with waves that fade out about a cutoff of 510 eV and end at 561, the one k-point (¼, ¼, ¼) and 0.01 eV of Gaussian smearing. A model of springs sketched routes for this step, with its possible partners and the sides from which they meet. PET-MAD and another learned potential followed those, and proposed 2 routes. The meta-GGA r²SCAN took a single point at each one's top, and relaxed the ends of each, with all atoms free in a fixed lattice. It ran a climbing-image nudged elastic band of five inner images on 1 of them. That path dipped under an end, so it was run again from the dip. The screened hybrid HSE06 then relaxed that route's ends and band again. The values in the double range-separated hybrid HISS are single points on HSE06's structures. The values in r²SCAN+rVV10 and the GGA RPBE are single points on r²SCAN's structures. The periodic images of each stage's fitted dipole are removed by this study's own model of layered dielectrics. Every functional's start, top and end were solved with a search for lower electronic states. This is one step at one site of one model, and another mechanism can be lower. The energies have no vibrations, tunnelling or temperature.", "known_errors": "Against 10 measured activation energies of H₂'s reaction with dangling bonds and of the H's loss, with zero-point terms, HSE06 was 0.35 eV off on average (16% of their size). That missed our marks, but beat predicting no change between like cases. The others' mean misses were: HISS 0.36 eV (17%), r²SCAN 0.39 eV (18%). At the Si and Ge of a channel, its barriers counted from H₂ in the gas were on average 0.33 eV too low (21%), and its energies to free an H atom 0.48 eV too high (18%). Some of the measured barriers count from H₂ dissolved in the oxide, which could move that first error by 0.1 eV (6%) either way. Those are all in Si, SiGe, SiC or SiO₂, and no other material's, passivant's or step's energy was checked. In 162 cases drawn at random, a wider search from another seed found a top over 0.1 eV lower in r²SCAN for 11, by up to 1.05 eV (65% of its barrier). In 124 cases, VASP's r²SCAN barrier on the same structures differed by 0.01 eV on average (0.9%). A site alone was relaxed once from the clean stack's structure, with no search for lower forms. ", "conventions": "The reaction energy is the end's less the start's. Each is this route's own local minimum, with the reactants or the products side by side, and their lowest form can lie well under it. Atoms keep their numbers in the clean stack, but for added ones and the site's own H, which follow those, and z runs across the layers. Each near atom is given in one periodic image, so a bond may cross the cell's edge. An IAO charge is an atom's charge in our DFT code's intrinsic atomic orbitals.", "bonds_in_HSE06": {"broken": ["Si100–H209", "Cl210–H211"], "formed": ["Si100–Cl210", "H209–H211"]}, "barrier_eV": {"HSE06": 0.95, "HISS": 1.09, "r²SCAN": 0.87, "r²SCAN+rVV10": 0.87, "RPBE": 0.81}, "reverse_barrier_eV": {"HSE06": 1.68, "HISS": 1.83, "r²SCAN": 1.68, "r²SCAN+rVV10": 1.68, "RPBE": 1.59}, "reaction_energy_eV": {"HSE06": -0.73, "HISS": -0.74, "r²SCAN": -0.81, "r²SCAN+rVV10": -0.81, "RPBE": -0.77}, "eV over the neutral passivated site alone and HCl in the gas": {"start": {"HSE06": 0.75, "HISS": 0.68, "r²SCAN": 0.51, "r²SCAN+rVV10": 0.22, "RPBE": 1.28}, "top": {"HSE06": 1.71, "HISS": 1.77, "r²SCAN": 1.38, "r²SCAN+rVV10": 1.09, "RPBE": 2.09}, "end": {"HSE06": 0.02, "HISS": -0.06, "r²SCAN": -0.3, "r²SCAN+rVV10": -0.59, "RPBE": 0.5}}, "eV over the neutral passivated site alone and H₂ in the gas": {"start": {"HSE06": 1.11, "HISS": 1.08, "r²SCAN": 1.1, "r²SCAN+rVV10": 1.0, "RPBE": 1.43}, "top": {"HSE06": 2.07, "HISS": 2.17, "r²SCAN": 1.97, "r²SCAN+rVV10": 1.87, "RPBE": 2.25}, "end": {"HSE06": 0.38, "HISS": 0.34, "r²SCAN": 0.29, "r²SCAN+rVV10": 0.19, "RPBE": 0.66}}, "reaction_energy_between_the_separated_parts_eV": {"HSE06": -0.36, "HISS": -0.4, "r²SCAN": -0.59, "r²SCAN+rVV10": -0.78, "RPBE": -0.15}, "agreement_of_the_functionals": {"spread_of_the_barrier": "0.28 eV, or 29% of HSE06's barrier", "all_give_the_reaction_energy_one_sign": true}, "paths": {"HSE06": {"distance_along_it_angstrom": [0.0, 0.97, 2.01, 2.86, 4.08, 6.57, 7.13], "uncorrected_energy_eV": [0.0, 0.08, 0.29, 0.96, 0.17, -0.7, -0.73], "lengths_angstrom": {"Si100–H209": [1.48, 1.48, 1.51, 1.71, 2.37, 3.17, 3.12], "Si100–Cl210": [3.15, 3.12, 3.08, 2.6, 2.13, 2.08, 2.08], "H209–H211": [2.68, 1.99, 1.42, 0.87, 0.75, 0.74, 0.74], "Cl210–H211": [1.29, 1.28, 1.31, 1.74, 2.2, 2.49, 2.72]}}, "r²SCAN": {"distance_along_it_angstrom": [0.0, 1.37, 2.62, 3.72, 4.69, 5.87, 6.74], "uncorrected_energy_eV": [0.0, 0.16, 0.88, 0.19, -0.25, -0.73, -0.81], "lengths_angstrom": {"Si100–H209": [1.48, 1.5, 1.72, 2.33, 2.64, 2.99, 3.15], "Si100–Cl210": [3.16, 3.13, 2.62, 2.15, 2.12, 2.09, 2.09], "H209–H211": [2.64, 1.62, 0.87, 0.74, 0.74, 0.74, 0.74], "Cl210–H211": [1.29, 1.29, 1.76, 2.2, 2.35, 2.51, 2.74]}}}, "hydrogen's_vibrations_in_r²SCAN": {"moving_atoms_with_all_others_held": ["H209", "H211"], "harmonic_modes_per_cm": {"start": [352, 477, 588, 752, 2191, 2752], "top": ["431i", 277, 819, 970, 1368, 2598], "end": [241, 339, 396, 455, 586, 4434]}, "zero_point_energy_to_add_eV": {"barrier": {"H": -0.067, "D": -0.047}, "reverse_barrier": {"H": -0.026, "D": -0.018}, "reaction_energy": {"H": -0.041, "D": -0.029}}}, "rates": {"about": "Estimates as (kT/h) exp(−barrier/kT), with any zero-point term above, and with no entropy or tunnelling. They are for atoms that already lie as at that end, so the supply of a reactant isn't in them. A barrier under 0.15 eV has none, nor has a path with no top between its ends, or an end that is held or that lies over a dip. The isotope ratio is from the harmonic partition functions of the modes above. An error of 0.1 eV is a factor of 18 at 125 °C, and of 6 at 400 °C.", "forward at 125 °C": {"log10_per_second": {"HSE06": 1.7, "HISS": 0.0, "r²SCAN": 2.8, "r²SCAN+rVV10": 2.8, "RPBE": 3.5}, "spread_in_decades": 3.5, "rate_over_that_with_D_for_every_moving_H": 2.1}, "forward at 400 °C": {"log10_per_second": {"HSE06": 6.5, "HISS": 5.5, "r²SCAN": 7.1, "r²SCAN+rVV10": 7.1, "RPBE": 7.6}, "spread_in_decades": 2.1, "rate_over_that_with_D_for_every_moving_H": 1.8}, "reverse at 125 °C": {"log10_per_second": {"HSE06": -8.0, "HISS": -9.9, "r²SCAN": -8.0, "r²SCAN+rVV10": -8.0, "RPBE": -6.9}, "spread_in_decades": 3.0, "rate_over_that_with_D_for_every_moving_H": 2.1}, "reverse at 400 °C": {"log10_per_second": {"HSE06": 0.8, "HISS": -0.4, "r²SCAN": 0.8, "r²SCAN+rVV10": 0.8, "RPBE": 1.4}, "spread_in_decades": 1.8, "rate_over_that_with_D_for_every_moving_H": 2.0}}, "electrons_in_HSE06": {"gap of Si, eV": 1.13, "start": {"iao_charges": {"H209": -0.07, "Cl210": -0.16, "H211": 0.24, "Si100": 0.05}}, "top": {"iao_charges": {"H209": -0.03, "Cl210": -0.47, "H211": 0.17, "Si100": 0.28}}, "end": {"iao_charges": {"H209": -0.03, "Cl210": -0.27, "H211": 0.03, "Si100": 0.25}}}, "ends_in_HSE06": {"start": [{"atom": "H209", "bonds_angstrom": {"Si100": 1.48}}, {"atom": "Cl210", "bonds_angstrom": {"H211": 1.289}}, {"atom": "H211", "bonds_angstrom": {"Cl210": 1.289}}, {"atom": "Si100", "bonds_angstrom": {"H209": 1.48, "Si105": 2.325, "Si92": 2.328, "Si93": 2.333}, "bond_angles_degrees": [99.5, 103.6, 109.4, 112.6, 114.5, 116.6]}], "end": [{"atom": "H209", "bonds_angstrom": {"H211": 0.741}}, {"atom": "Cl210", "bonds_angstrom": {"Si100": 2.078}}, {"atom": "H211", "bonds_angstrom": {"H209": 0.741}}, {"atom": "Si100", "bonds_angstrom": {"Cl210": 2.078, "Si105": 2.295, "Si92": 2.308, "Si93": 2.389}, "bond_angles_degrees": [99.8, 101.4, 104.1, 112.6, 118.5, 120.6]}]}, "near_atoms_in_HSE06_angstrom": {"start": {"H211": [-0.03, -0.05, 2.31], "H209": [0.23, -0.01, -0.35], "Cl210": [-0.44, -1.2, 1.91], "Si100": [1.09, -1.11, -0.83], "O107": [-2.0, 0.98, -1.45], "O108": [-0.7, 2.72, -0.38], "Si97": [-2.22, 2.14, -0.36], "O197": [-2.75, 1.42, 0.99], "Si93": [2.65, 0.13, -2.06], "Si92": [-0.18, -2.59, -2.11], "Si105": [2.39, -2.19, 0.77], "O174": [2.97, -0.91, 1.64], "Si90": [0.02, 3.08, -1.87], "O172": [1.54, 0.88, 3.15], "O192": [-2.52, 0.12, 3.24], "Si135": [2.61, -0.35, 3.12], "O200": [1.87, -3.26, 1.92], "O190": [-1.97, -3.58, 0.59], "O171": [3.7, 2.12, 0.53], "Si101": [4.26, 1.28, -0.75], "O157": [0.16, 3.05, 3.39], "O203": [1.97, 4.13, 0.51], "O206": [1.98, -1.59, 3.96], "Si127": [1.64, 2.44, 3.6], "O204": [-2.99, -2.59, 2.81], "Si117": [1.61, -3.11, 3.52], "Si98": [1.18, 4.75, -0.77], "Si123": [3.26, 3.5, 1.23], "Si134": [-3.13, -1.29, 3.76], "O188": [2.76, 3.18, 2.72], "O183": [0.09, -3.53, 3.84]}, "top, those over 0.1 Å from the start": {"H211": [0.0, 0.0, 0.0], "H209": [0.36, 0.32, -0.73], "Cl210": [-0.42, -1.09, 1.3], "Si100": [1.11, -1.21, -0.8], "O192": [-2.43, 0.07, 3.19], "O190": [-2.01, -3.69, 0.59]}, "end, those over 0.1 Å from the start": {"H211": [0.95, 1.81, 0.57], "H209": [1.59, 1.44, 0.59], "Cl210": [-0.42, -0.55, 0.55], "Si100": [1.0, -1.32, -0.75], "O107": [-2.05, 1.08, -1.57], "O108": [-0.79, 2.8, -0.41], "Si97": [-2.3, 2.18, -0.42], "O197": [-2.83, 1.42, 0.9], "Si93": [2.5, 0.13, -1.92], "Si92": [-0.22, -2.67, -2.17], "Si105": [2.42, -2.32, 0.76], "O174": [2.92, -0.98, 1.6], "O172": [1.63, 0.85, 3.19], "O192": [-2.36, 0.03, 3.08], "O171": [3.81, 2.15, 0.57], "O206": [1.9, -1.63, 3.91], "O204": [-2.83, -2.62, 2.78], "Si134": [-2.97, -1.33, 3.72]}}, "run_times": ["r²SCAN relaxation in our DFT code (208 atoms): 37 s on 16 vCPUs (AMD EPYC).", "r²SCAN single point with a search for lower states in our DFT code (208 atoms): 67 s on 16 vCPUs (AMD EPYC).", "sketches of the reaction's routes from a model of springs: 4 s on 2 vCPUs (AMD EPYC).", "searches for saddles and their ends with a learned potential, and not DFT (210 atoms): 52 s on one shared H100.", "r²SCAN single point in our DFT code, 2 runs (210 atoms): 21 to 107 s each on 16 vCPUs (AMD EPYC, Intel Xeon).", "r²SCAN relaxation of a reaction's end in our DFT code, 5 runs (210 atoms): 57 to 96 s each on 16 vCPUs (AMD EPYC, Intel Xeon 6975P-C).", "search of the reaction's routes with the learned potential PET-MAD (210 atoms): 344 s on 16 vCPUs (Intel Xeon).", "r²SCAN elastic band in our DFT code (210 atoms): 688 s on 16 vCPUs (Intel Xeon).", "r²SCAN relaxation of a reaction's end in our DFT code, 2 runs (208 to 210 atoms): 11 to 12 s each on one H100.", "r²SCAN elastic band in our DFT code (210 atoms): 39 s on one H100.", "r²SCAN single point with a search for lower states in our DFT code, 4 runs (208 to 210 atoms): 10 s each on one H100.", "HSE06 relaxation in our DFT code (208 atoms): 17 s on one H200.", "HSE06 single point with a search for lower states in our DFT code (208 atoms): 27 s on one H200.", "HSE06 relaxation of a reaction's end in our DFT code, 3 runs (208 to 210 atoms): 13 to 14 s each on one H100.", "HSE06 elastic band in our DFT code (210 atoms): 99 s on one H100.", "HSE06 single point with a search for lower states in our DFT code, 4 runs (208 to 210 atoms): 27 to 28 s each on one H100.", "HISS single point with a search for lower states in our DFT code, 4 runs (208 to 210 atoms): 41 to 42 s each on one H100.", "HISS single point with a search for lower states in our DFT code (208 atoms): 50 s on one H200.", "RPBE single point with a search for lower states in our DFT code, 4 runs (208 to 210 atoms): 9 s each on one H100.", "RPBE single point with a search for lower states in our DFT code (208 atoms): 53 s on 16 vCPUs (AMD EPYC).", "r²SCAN+rVV10 single point with a search for lower states in our DFT code, 4 runs (208 to 210 atoms): 10 s each on one H100.", "r²SCAN+rVV10 single point with a search for lower states in our DFT code (208 atoms): 80 s on 16 vCPUs (AMD EPYC).", "r²SCAN displacements of hydrogen in our DFT code, 3 runs (210 atoms): 300 to 356 s each on 16 vCPUs (AMD EPYC 9755, Intel Xeon 6975P-C)."]}